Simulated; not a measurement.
{"formula": "Hf6N5", "space_group": "C2/m", "property": "surface energy and work function", "of": {"face": "(1 0 -1)", "termination": "Hf6N5, with Hf6N5 at 2.27 Å beneath it as cut"}, "method": {"name": "r²SCAN on a slab", "program": "dft", "known_error": "In our r²SCAN tests, work functions were 0.2 eV too low on average and up to 0.7 (37 faces of 16 crystals), and five elements' mean surface energies within 21% of measurement; compounds' are untested."}, "notes": ["The surface stress is rough: in our test on one face of a metal, it went from 0.8 to 1.9 N/m with the mesh and the thickness.", "The cut breaks 39.2 Hf–Hf (3.15 to 3.25 Å) and 16.3 Hf–N (2.23 to 2.27 Å) bonds per nm², for the two new faces together.", "The slab is bare and stoichiometric. A learned potential (PET-OMat) chose its cut and starting positions, from which r²SCAN relaxed it. A reconstruction may have been missed, and no other thickness was tried.", "The values leave out spin–orbit coupling."], "structure": {"cell": {"a": 5.546, "b": 9.589, "c": 5.539, "beta": 109.67}, "sites": [["Hf", "4i", 0.2456, 0, 0.7535], ["Hf", "8j", 0.2481, 0.1703, 0.2484], ["N", "2a", 0, 0, 0], ["N", "4g", 0, 0.332, 0], ["N", "4h", 0, 0.1642, 0.5]], "relaxed_in": "r²SCAN", "starting_structure": "a calculated one, made by putting other elements into a structure from the Materials Project or the Crystallography Open Database and relaxing it with the learned potential PET-OMat", "slab": {"atoms": 55, "thickness_A": 11.3, "surface_cell": {"a": 6.38, "b": 9.59, "gamma": 90.0}}}, "values": {"surface_energy_J_per_m2": 1.67, "work_function_eV": 2.7, "tensile_surface_stress_averaged_over_directions_N_per_m": 4.3, "outer_atoms_move_out_from_slab_middle_A": {"Hf": -0.1, "N": 0.08}}, "ground_state": {"method": "r²SCAN", "program": "dft", "energy_above_hull_meV_per_atom": 39, "magnetic_order": "none"}, "run_times": {"this_property": ["The learned potential PET-OMat, first guess at the structure, which DFT may not use (11 atoms): 8 s on 4 vCPUs (Intel Xeon).", "The learned potential PET-OMat, screening and relaxations of candidate slabs, 3 runs (at most 112 atoms): from 33 s (1 face) to 2.5 min (17 faces) on 16 vCPUs, summing to 3.7 min.", "r²SCAN relaxation in a fixed cell (55 atoms, 24 k-points, cell with vacuum, 6 steps): 6 s on one H100 GPU.", "r²SCAN relaxation in a fixed cell, 2 runs (cell with vacuum, 5 steps): 33 s (22 atoms, 49 k-points) and 78 s (44 atoms, 28 k-points) on 16 vCPUs (AMD EPYC).", "r²SCAN single point (55 atoms, 54 k-points, cell with vacuum): 5 s on one H100 GPU.", "r²SCAN single point, 4 runs: from 22 s (11 atoms, 1,300 k-points) to 2.2 min (44 atoms, 60 k-points, cell with vacuum) on 16 vCPUs (AMD EPYC), summing to 5.0 min.", "r²SCAN single point (11 atoms, 1,566 k-points): 6 s on one H100 GPU.", "r²SCAN single point (55 atoms, 48 k-points, cell with vacuum): 80 s on 16 vCPUs (AMD EPYC).", "r²SCAN single point (11 atoms, 1,392 k-points): 3.9 min on 4 vCPUs (Intel Xeon Platinum 8488C).", "r²SCAN relaxation in a fixed cell (55 atoms, 24 k-points, cell with vacuum, 6 steps): 1.9 min on 16 vCPUs (AMD EPYC).", "Together these used 3.9 vCPU-hours and 17 s of an H100.", "These runs were for 4 cuts of its faces together."]}}